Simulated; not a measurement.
{"formula": "Ag3AuSe2", "space_group": "R32", "property": "Raman spectrum", "method": {"name": "harmonic modes at Γ, from force constants, Born charges and Raman tensors by perturbation theory in r²SCAN, with Placzek's formula for a powder's areas at 532 nm and 300 K, off resonance", "program": "The DFT code, with our own scripts for the modes, their symmetries and their areas", "known_error": "In our tests on 40 insulators, half of 110 measured Raman lines were met within 1.4%, and nine in ten within 7%."}, "notes": ["Strongest means of largest area. Widths aren't calculated, and a narrow line may stand taller.", "Only a few kinds of bond are examined in naming a mode's motion, so it may also stretch others.", "Stability away from Γ wasn't calculated.", "The values leave out spin–orbit coupling.", "The remaining notes are on the crystal's structure and ground state.", "r²SCAN puts Cu's and Ag's filled d levels too high, so such a compound's gap is typically 0.6 to 1.1 eV too narrow, and can close."], "caution": "Some of these results are doubtful; see the notes after them.", "values": {"lines_allowed_by_symmetry": 7, "strongest_line_cm-1": null, "strongest_line_percent_of_area": null, "strongest_line_efficiency_1e-9_per_cm_per_sr": null, "total_efficiency_1e-9_per_cm_per_sr": null, "lines": [{"frequency_cm-1": 52, "symmetry": "E", "area_percent_of_strongest": null, "kinetic_energy_and_motion": "Ag 73%, Au 17%"}, {"frequency_cm-1": 67, "symmetry": "A1", "area_percent_of_strongest": null, "kinetic_energy_and_motion": "Ag 98%"}, {"frequency_cm-1": 74, "symmetry": "E", "area_percent_of_strongest": null, "kinetic_energy_and_motion": "Ag 43%, Au 40%, Se 17%"}, {"frequency_cm-1": 98, "symmetry": "E", "area_percent_of_strongest": null, "kinetic_energy_and_motion": "Ag 62%, Se 25%"}, {"frequency_cm-1": 117, "symmetry": "E", "area_percent_of_strongest": null, "kinetic_energy_and_motion": "Se 64%, Ag 36%; stretches Ag–Se"}, {"frequency_cm-1": 148, "symmetry": "E", "area_percent_of_strongest": null, "kinetic_energy_and_motion": "Se 61%, Ag 38%; turns AuSe₂ groups"}, {"frequency_cm-1": 196, "symmetry": "A1", "area_percent_of_strongest": null, "kinetic_energy_and_motion": "Se 98%; stretches Au–Se symmetrically"}], "optical_modes_by_where_symmetry_allows_them": {"Raman": "2A1", "infrared": "3A2", "Raman and infrared": "5E"}, "mean_electronic_permittivity": 11.63}, "structure": {"cell": {"a": 7.378, "c": 8.516}, "sites": [["Ag", "9d", 0.7017, 0, 0], ["Au", "3b", 0, 0, 0.5], ["Se", "6c", 0, 0, 0.2092]], "relaxed_in": "r²SCAN", "starting_structure": "a calculated one from the Alexandria database"}, "ground_state": {"method": "r²SCAN", "program": "dft", "energy_above_hull_meV_per_atom": 34, "magnetic_order": "none"}, "notes_on_the_results": {"notes": ["In r²SCAN the crystal has almost no gap, so any laser would be in resonance.", "In r²SCAN the least direct gap is only 0.69 eV, under our limit of 0.7 eV, below which a response of third order depends strongly on the gap, and may not be converged. So the lines' areas are unsettled, and nothing that rests on them counts as a value.", "By the unsettled areas, the line of largest area, at 196 cm⁻¹ and of symmetry A1, has an efficiency of 19483 × 10⁻⁹ per cm and steradian, and 65% of the area of all the transverse lines. Together, they have 29916 × 10⁻⁹ per cm and steradian.", "In the vibration at 196 cm⁻¹, with the largest move of an atom taken as 0.1 Å, the first-order changes of length include +0.10 Å for Au–Se (2.48 Å long) and −0.07 to +0.04 Å for Ag–Se (2.80 to 2.83 Å long, and changing most at 2.83).", "With a least direct gap of only 0.69 eV in r²SCAN, the Raman strengths are rough, and in our test a gap of 1.2 eV gave ZnO the wrong strongest line. They grow fast as a gap narrows, so any error in the gap shows in them, and a laser of 2.33 eV that is near the real gap, or above it, gives other strengths, by resonance.", "Polar modes are given at their transverse frequencies, with only the Raman area that is scattered within about 15 cm⁻¹ of those. Their longitudinal and oblique waves scatter at other frequencies, up to 217 cm⁻¹, and are left out of the lines, the total and the shares.", "The remaining notes are on the crystal's structure and ground state.", "The crystal lies 34 meV per atom above another structure of this formula, a measured one (COD 9004898) in space group I4_132."]}, "run_times": {"this_property": ["r²SCAN DFPT Γ-point phonons, permittivity and Born charges with their ground state (6 atoms, 275 k-points, further k-points of its own for the field's response): 2.9 min on 16 vCPUs (Intel Xeon).", "r²SCAN DFPT Raman tensors and χ⁽²⁾ with their ground state (6 atoms, 5×5×5 k-mesh, 10×10×10 k-mesh for the density and further k-points of its own for the field's response): 9.0 min on 16 vCPUs (Intel Xeon).", "Together these used 3.2 vCPU-hours."]}}